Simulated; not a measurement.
{"formula": "KCuZrSe3", "space_group": "Cmcm", "property": "point defect", "of": {"defect": "Zr on Cu's site"}, "method": {"name": "HSE06 supercell at one k-point, with the atoms held where r²SCAN left them after a search in PBEsol, and corrected for its size", "program": "VASP 6.6.1, with our DFT code for the band gap and the permittivities, our DFT code for the step to the valence-band top, our DFT code for the search for higher spins, and pydefect 0.10.1 for the correction", "known_error": "This sort of defect wasn't checked systematically, but donors' levels deeper than 0.1 eV were 0.3 eV from measured ones on average, and anion vacancies' 0.5 eV. Any check of this hybrid's levels against measurement, here or in the notes, used r²SCAN's step from the supercell's highest filled level to the valence-band top. None was repeated with the hybrid's own step, which is used here. That step is calculated in our DFT code, and is taken to be the same in VASP."}, "notes": ["Where Zr has a partly filled d or f shell, its levels are less sure, since its structures and spins come from semilocal functionals, and a hybrid too can misplace such a shell.", "The remaining notes are on the crystal's structure and ground state.", "r²SCAN puts Cu's and Ag's filled d levels too high, so such a compound's gap is typically 0.6 to 1.1 eV too narrow, and can close."], "caution": "Some of these results are doubtful; see the notes after them.", "structure": {"cell": {"a": 3.898, "b": 14.682, "c": 10.206}, "sites": [["K", "4c", 0, 0.2519, 0.25], ["Cu", "4c", 0, 0.5328, 0.25], ["Zr", "4a", 0, 0, 0], ["Se", "4c", 0, 0.9328, 0.25], ["Se", "8f", 0, 0.3765, 0.5541]], "relaxed_in": "r²SCAN", "starting_structure": "a calculated one from the Materials Project"}, "values": {"host_band_gap_eV": 1.01, "stable_charges": [3, 1, 0], "further_charges_may_be_stable": true, "transition_levels": [{"charges": "+3/+1", "above_valence_band_eV": 0.85, "below_conduction_band_eV": 0.17}, {"charges": "+1/0", "above_valence_band_eV": null, "below_conduction_band_eV": null}]}, "ground_state": {"method": "r²SCAN", "program": "our DFT code", "energy_above_hull_meV_per_atom": 0, "magnetic_order": "none"}, "notes_on_the_results": {"notes": ["Charges from +3 to +1 were calculated, in a supercell of 60 atoms whose images lie 10.2 Å apart. There, at one mean-value k-point, away from Γ, VASP relaxed eleven defect structures with PBEsol, and then, with r²SCAN, the best at each charge that the defect held. A relaxation stops, often at its first step in the second functional, once it is predicted to gain under 4 meV more in the first or 8 meV in the second, and that gain is counted. One that runs out of steps may have up to 50 meV left. The size correction (after Kumagai and Oba) uses a static permittivity of 8 to 137 by axis, from our DFT code's perturbation theory with r²SCAN. That functional gives this crystal a direct gap of only 0.51 eV, so the permittivity is a rough one, from a coarse k-mesh that avoids the points of high symmetry.", "VASP then ran HSE06 on three of the defect's structures and on the perfect cell, with the atoms held. Those are the states that were stable in r²SCAN or might become so, with any other spin that lay lowest in PBEsol but that neither of the two could hold, and the hybrid hasn't tested any other charge. The valence-band top is the perfect cell's highest level, moved by HSE06's own step from its k-point to the true top, and the gap of 1.0 eV is HSE06's by our DFT code. The step from the perfect cell's highest filled level to the valence-band top is 0.18 eV, by two HSE06 runs in our DFT code on r²SCAN's structures: the perfect supercell at its one k-point, and the crystal's own cell on a k-mesh. Having only one k-point shifts that level, usually downwards through the exact exchange, and counting the step from it cancels that error.", "As the Fermi level rises through the gap, the defect's charge goes from +3 to +1, then 0. (+3/+1) lies 0.85 eV above the valence-band top and 0.17 eV below the conduction-band bottom. It takes more than one electron at once (negative U), and there the charge +2 lies 0.13 eV higher by a hydrogen-like estimate. (+1/0) isn't settled: at a charge of 0, its electron might trap itself in so polar a crystal, and no distortion that would trap it was calculated. It isn't known whether the defect can turn negative.", "Counting from the valence-band top, the study from r²SCAN's energies, in the same gap, has (+3/+2) at 0.77 eV; (+2/+1) at 0.93 eV; (+1/0) not settled. That study's energy at a charge of +2 isn't plain r²SCAN's, whose self-interaction tends to spread a carrier. The trapped electron's energy is taken from its orbital, as calculated in the same structure without that carrier. Not all of that study's levels are settled.", "At a charge of +3, it has 4 Se at 2.50 to 2.52 Å, where Cu had 4 Se at 2.40 to 2.44 Å, and lies 0.3 Å off the site. At a charge of +1, it has 4 Se at 2.56 to 2.60 Å, where Cu had 4 Se at 2.40 to 2.44 Å, and lies 0.3 Å off the site.", "Where a closed shell's last filled and first empty orbitals lay close in energy and were at least partly localised, our DFT code relaxed it in r²SCAN both without spin and as a triplet. For the charge of +1, where they lay 0.20 eV apart, the triplet puts an electron into the conduction band, and so isn't counted as a state of the defect; its total energy is 0.04 eV lower than the closed shell's. With the true, wider gap the defect might hold such a triplet, so the spin at +1 is unsure in r²SCAN. Our DFT code then ran HSE06 on both spins, each held at its own structure in r²SCAN. In HSE06 the triplet at +1 puts a carrier into a band. At the closed shell's structure instead, the triplet lies 0.15 eV higher than the closed shell. No state with opposed spins and no net moment was sought.", "In HSE06 some of the charge is in a band at a charge of +2, so that state is left out.", "Each charge's spin was chosen at a k-point that splits degenerate levels, and in PBEsol unless another came close there or a triplet was run as above, so a higher one may be the true one. Only the nearest neighbours are listed, so longer bonds may be left out.", "A charge of +2 came out stable in r²SCAN, and here its energy is only an estimate, so the level that skips it may be false."]}, "run_times": {"this_property": ["Our DFT code, r²SCAN single point (12 atoms, 48 k-points): 15 s on 4 vCPUs (Intel Xeon Platinum 8488C).", "Our DFT code, HSE06 single point with band energies (12 atoms, 81 k-points, bands at 3 k-points): 5.0 min on 16 vCPUs (Intel Xeon).", "Our DFT code, r²SCAN single point with band energies (12 atoms, 81 k-points, bands at 4 k-points): 9 s on 4 vCPUs (AMD EPYC).", "Our DFT code, r²SCAN DFPT permittivity and Born charges with their ground state (12 atoms, 48 k-points): 2.6 min on 16 vCPUs (AMD EPYC).", "Our DFT code, r²SCAN DFPT Γ-point phonons with their ground state (12 atoms, 48 k-points): 41 min on 16 vCPUs (Intel Xeon).", "pydefect, finite-size charge corrections, 23 runs: 2 to 5 s each on 4 vCPUs, summing to 73 s.", "Our DFT code, r²SCAN relaxation of a supercell's atoms, to compare its spins, 2 runs (60 atoms, 1 k-point): 55 s (2 steps) and 4.7 min (spin-polarised, 5 steps) on 4 vCPUs (Intel Xeon).", "Our DFT code, HSE06 single point of a supercell, to compare its spins, 3 runs (60 atoms, 1 k-point): from 4.4 min to 10 min (spin-polarised) on 4 vCPUs (Intel Xeon), summing to 25 min.", "Our DFT code, HSE06 single point of the perfect supercell for the step to the valence-band top (60 atoms, 1 k-point): 50 s on 16 vCPUs (Intel Xeon).", "Our DFT code, HSE06 single point with band edges for the step to the valence-band top (12 atoms, 84 k-points): 51 s on 16 vCPUs (Intel Xeon).", "Its runs, timed or not, include those on the perfect crystal, and the semilocal search for the defect's structures."]}}